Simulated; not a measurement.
{"material": "amorphous SiO₂/largely crystalline HfO₂ with an oxide layer of 75% Tc and 25% Ge", "family": "dipole layers between amorphous silica and largely crystalline hafnia", "design": {"dopant": "Ge", "codopant": "Tc", "share": 75}, "added_cations_1e14_per_cm2": {"Ge": 1.81, "Tc": 5.44}, "method": "Learned potentials made this structure. NEP89 quenched the two films, and PET-MAD relaxed them, and then, with every mass set to 25 u, melted the middle of the stack at 5000 K, held it at 3200 K for 4.5 ps, cooled it to 1400 K in 9 ps and then to 100 K, and relaxed it. r²SCAN at 500 eV (PAW, Γ point, dipole correction) then relaxed it for up to 12 steps, towards 0.12 eV/Å. Atoms tagged 0 stayed where the potentials put them, and those tagged 2 moved as one body. The undoped stacks' and crystalline oxides' values were calculated beforehand in the DFT code, with the same PAW files. A threshold shift is the vacuum step of a blank, which is the same stack with a layer of HfO₂, less this stack's. In trials with Tc alone, no chain of bonds joined the silica to the hafnia in 8 of 11 cells. The shift of such a cell is that of two separate faces with the oxide between them, and not of a bonded gate stack.", "check_against_measurements": "This method missed its check: for six elements, differences between mean shifts were 0.32 V off, where 0.25 was allowed and predicting no change gives 0.44. That supports a large change's direction, and not its size. The other quantities are unchecked. No measured shift was compared for Ge. No measured shift was compared for Tc.", "limits": "There is no silicon channel, gate metal or fixed charge, and the layer was put at the interface by hand. The potentials have no explicit long-range electrostatics. PET-MAD's energies favour large dipoles more than r²SCAN's do, so it probably exaggerates differences between layers. The slab's free faces can set its gap. The melt's height is fixed by an assumed volume for each oxide, which the added thickness mostly repeats.", "note": "This is one small glass. Its step scatters from glass to glass by 0.6 to 1.2 V, depending on the layer, so only the mean of many is a prediction. A state's shares are as the DFT code divides it among the atoms, and another division would give other shares.", "zero_of_the_shifts": "The blank only adds HfO₂ to HfO₂, which should shift nothing, yet its vacuum step lies 0.26 ± 0.05 V from that of the stack with no layer, for an unknown cause. So the zero of these shifts is unsure by about that much, and those from the blank were mostly more negative than the measured ones.", "r2SCAN": {"vacuum_step_hafnia_less_silica_eV": -1.343, "slab_gap_eV": 1.244, "highest_filled_state_shares": {"O": 0.95, "Si": 0.0, "Hf": 0.05, "Tc": 0.0, "Ge": 0.0}, "lowest_empty_state_shares": {"O": 0.5, "Si": 0.01, "Hf": 0.0, "Tc": 0.49, "Ge": 0.0}, "threshold_shift_V": 0.345, "largest_force_left_eV_per_angstrom": 0.118, "dopants": {"Ge": {"effective_coordination_number": 3.93, "oxygen_bond_angstrom": 1.766, "share_of_its_oxygens_on_Si": 0.0, "share_of_its_oxygens_on_Hf": 0.86}, "Tc": {"effective_coordination_number": 3.73, "oxygen_bond_angstrom": 1.713, "share_of_its_oxygens_on_Si": 0.29, "share_of_its_oxygens_on_Hf": 0.08}}, "Si_O_Si_bridges": 44, "oxygens_on_one_Si": 9, "O_O_bonds": 0}, "structure_from_the_learned_potentials": {"cell_angstrom": [10.5, 10.5, 32.0], "elements": "O O Si Si Si Si O Si O O O Si O O O O O O O O Si Si Si Si O O O O O O O Si O O O O O O Si O Si O O O Si Si Si Si O O Si Si Si O O O Si O O O O O O Si Si Si O O O O O O Hf O O O Hf O Hf O O Hf Hf O Hf O O O O Hf O Hf Hf O O O O O O O O O O O O O O O O Hf O O Hf Hf O Hf O O O O Hf Hf Hf O Hf Hf Hf Hf O O O O O O Hf O O O O Hf Hf O O Hf O O O O O O O O Tc O O O O O Tc O Tc O O O O O O Ge Tc Tc Ge O O Tc O O O", "tags": "010000111110011101010010010000100010011011011011111011111011000100110000112111222221222122211122112221212111111212222112121212211211222112112121111111111111111111111111111111111", "positions_angstrom": [[1.488, 1.186, 7.153], [3.925, 1.357, 10.362], [5.208, 3.607, 6.497], [2.001, 6.512, 8.718], [0.108, 1.765, 7.848], [2.524, 10.424, 6.927], [8.482, 3.167, 11.606], [8.53, 1.563, 11.766], [4.119, 10.212, 12.514], [3.974, 8.223, 20.553], [0.015, 7.33, 15.367], [10.142, 4.735, 8.148], [2.964, 9.984, 8.446], [8.183, 8.205, 10.9], [4.713, 9.359, 10.201], [5.621, 4.466, 18.934], [0.076, 7.246, 5.354], [0.655, 8.832, 13.16], [6.92, 10.474, 6.366], [7.483, 0.347, 21.07], [5.449, 0.636, 6.7], [6.545, 5.991, 6.639], [3.526, 6.176, 11.148], [3.738, 6.014, 6.362], [5.057, 3.62, 8.114], [4.653, 5.444, 10.226], [7.717, 6.801, 5.883], [5.443, 2.107, 6.02], [2.614, 6.814, 5.53], [1.752, 9.341, 5.996], [2.349, 6.837, 10.234], [5.653, 4.68, 9.177], [9.348, 0.839, 7.338], [1.266, 7.563, 7.722], [6.246, 8.465, 12.27], [9.539, 5.99, 7.327], [3.376, 6.123, 7.947], [7.308, 3.853, 14.383], [8.102, 4.435, 10.636], [9.103, 8.836, 6.469], [4.783, 8.879, 11.762], [0.364, 1.67, 9.454], [10.342, 3.314, 7.367], [10.131, 9.777, 10.129], [6.106, 5.042, 14.267], [9.23, 7.217, 6.283], [3.287, 0.941, 11.813], [4.699, 8.238, 19.08], [3.24, 2.311, 12.69], [9.167, 4.48, 9.423], [0.414, 0.582, 10.685], [4.172, 0.146, 9.325], [3.346, 3.855, 13.2], [6.694, 3.875, 10.073], [7.9, 5.837, 11.386], [2.271, 3.987, 14.444], [7.446, 7.278, 12.16], [7.96, 9.428, 8.563], [1.857, 0.336, 11.342], [7.886, 0.486, 10.744], [6.523, 4.466, 6.071], [3.907, 4.44, 5.934], [3.986, 0.092, 6.18], [8.49, 9.542, 10.107], [1.427, 7.761, 6.105], [8.323, 10.082, 7.136], [5.286, 2.737, 16.813], [4.824, 4.164, 13.785], [5.176, 6.732, 6.172], [1.083, 5.178, 8.758], [6.45, 5.825, 8.29], [5.37, 0.556, 8.319], [7.459, 1.809, 22.529], [2.266, 2.886, 22.782], [7.465, 4.236, 24.824], [5.713, 8.155, 22.537], [5.754, 9.747, 21.259], [9.266, 5.622, 22.904], [7.466, 8.017, 26.203], [0.471, 6.77, 24.622], [3.966, 4.242, 24.834], [5.716, 5.352, 25.107], [3.964, 8.02, 26.209], [3.957, 0.282, 21.095], [5.716, 0.108, 25.116], [0.466, 4.241, 24.833], [9.215, 1.471, 26.596], [5.713, 2.931, 22.768], [2.215, 1.476, 26.603], [3.965, 2.772, 26.227], [5.716, 1.473, 26.593], [0.477, 6.965, 22.493], [7.459, 6.962, 22.478], [0.525, 5.752, 20.889], [2.216, 9.168, 26.64], [2.216, 3.92, 26.646], [2.005, 4.489, 19.163], [0.417, 0.359, 21.11], [9.212, 3.916, 26.645], [0.468, 9.495, 24.823], [3.958, 1.523, 24.64], [1.816, 9.543, 19.144], [2.214, 6.726, 26.587], [7.436, 3.127, 20.916], [7.464, 1.518, 24.638], [3.999, 3.091, 20.926], [9.171, 2.881, 22.771], [5.719, 5.626, 22.967], [7.427, 5.624, 21.038], [5.711, 4.32, 21.251], [9.167, 8.157, 22.679], [3.954, 6.771, 24.623], [9.202, 9.685, 21.339], [0.468, 8.018, 26.208], [5.718, 9.164, 26.635], [2.216, 0.114, 25.121], [7.466, 9.491, 24.817], [2.275, 8.158, 22.538], [0.39, 8.337, 20.896], [3.964, 9.495, 24.823], [2.195, 9.714, 21.198], [0.466, 2.771, 26.228], [3.959, 1.774, 22.525], [9.217, 6.721, 26.575], [0.471, 1.821, 22.542], [9.216, 5.352, 25.107], [2.215, 5.358, 25.112], [3.969, 6.962, 22.461], [5.721, 0.41, 22.98], [5.719, 3.918, 26.646], [7.511, 8.356, 20.679], [2.201, 0.383, 22.966], [5.714, 6.724, 26.574], [0.467, 1.523, 24.641], [7.466, 2.769, 26.224], [2.184, 5.628, 22.927], [9.186, 0.376, 23.007], [9.214, 9.161, 26.633], [9.363, 9.826, 14.999], [9.137, 4.282, 21.188], [9.217, 0.108, 25.116], [0.472, 3.223, 21.093], [7.464, 6.765, 24.619], [2.308, 4.272, 21.202], [8.392, 6.759, 18.244], [5.914, 7.144, 18.849], [4.569, 9.705, 15.625], [0.71, 4.7, 16.807], [9.493, 4.539, 19.185], [3.702, 8.031, 17.824], [6.494, 6.24, 13.341], [9.748, 2.519, 14.982], [3.365, 8.646, 16.111], [7.661, 3.817, 17.267], [9.304, 9.186, 19.084], [2.955, 4.984, 12.116], [2.236, 2.391, 16.784], [0.614, 6.96, 18.289], [2.168, 3.98, 16.282], [8.572, 7.614, 13.347], [7.556, 8.124, 18.693], [4.009, 5.595, 21.048], [3.517, 4.81, 16.87], [7.476, 1.398, 15.991], [10.087, 1.207, 11.937], [3.319, 7.324, 15.069], [1.88, 9.434, 16.08], [0.458, 8.495, 19.076], [8.119, 2.273, 14.741], [9.923, 8.423, 14.23], [0.506, 5.334, 19.008], [7.816, 1.293, 13.249], [5.91, 5.403, 15.883], [6.023, 4.16, 17.29], [7.368, 8.982, 17.284], [5.616, 9.576, 19.181], [3.976, 7.474, 11.986]]}, "structure_after_r2SCAN": {"cell_angstrom": [10.5, 10.5, 32.0], "elements": "O O Si Si Si Si O Si O O O Si O O O O O O O O Si Si Si Si O O O O O O O Si O O O O O O Si O Si O O O Si Si Si Si O O Si Si Si O O O Si O O O O O O Si Si Si O O O O O O Hf O O O Hf O Hf O O Hf Hf O Hf O O O O Hf O Hf Hf O O O O O O O O O O O O O O O O Hf O O Hf Hf O Hf O O O O Hf Hf Hf O Hf Hf Hf Hf O O O O O O Hf O O O O Hf Hf O O Hf O O O O O O O O Tc O O O O O Tc O Tc O O O O O O Ge Tc Tc Ge O O Tc O O O", "tags": "010000111110011101010010010000100010011011011011111011111011000100110000112111222221222122211122112221212111111212222112121212211211222112112121111111111111111111111111111111111", "positions_angstrom": [[1.488, 1.186, 7.153], [3.935, 1.36, 10.364], [5.208, 3.607, 6.497], [2.001, 6.512, 8.718], [0.108, 1.765, 7.848], [2.524, 10.424, 6.927], [8.506, 3.216, 11.596], [8.519, 1.612, 11.699], [4.096, 10.214, 12.495], [3.933, 8.747, 20.174], [0.099, 7.714, 15.282], [10.142, 4.735, 8.148], [2.964, 9.984, 8.446], [8.23, 8.277, 10.926], [4.716, 9.36, 10.186], [5.606, 4.941, 18.708], [0.076, 7.246, 5.354], [0.57, 8.81, 12.826], [6.92, 10.474, 6.366], [7.436, 0.873, 20.691], [5.449, 0.636, 6.7], [6.545, 5.991, 6.639], [3.526, 6.164, 11.156], [3.738, 6.014, 6.362], [5.057, 3.62, 8.114], [4.638, 5.419, 10.226], [7.717, 6.801, 5.883], [5.443, 2.107, 6.02], [2.614, 6.814, 5.53], [1.752, 9.341, 5.996], [2.344, 6.817, 10.242], [5.653, 4.68, 9.177], [9.348, 0.839, 7.338], [1.266, 7.563, 7.722], [6.263, 8.526, 12.239], [9.539, 5.99, 7.327], [3.376, 6.123, 7.947], [7.409, 3.963, 14.271], [8.113, 4.475, 10.615], [9.103, 8.836, 6.469], [4.784, 8.891, 11.743], [0.356, 1.71, 9.456], [10.342, 3.314, 7.367], [10.142, 9.821, 10.099], [6.132, 5.086, 14.118], [9.23, 7.217, 6.283], [3.284, 0.969, 11.814], [4.641, 8.744, 18.703], [3.234, 2.327, 12.71], [9.164, 4.471, 9.404], [0.41, 0.621, 10.68], [4.172, 0.146, 9.325], [3.364, 3.86, 13.251], [6.699, 3.896, 10.087], [7.957, 5.898, 11.319], [2.407, 4.004, 14.585], [7.452, 7.32, 12.114], [7.96, 9.428, 8.563], [1.845, 0.395, 11.347], [7.886, 0.541, 10.672], [6.523, 4.466, 6.071], [3.907, 4.44, 5.934], [3.986, 0.092, 6.18], [8.51, 9.585, 10.084], [1.427, 7.761, 6.105], [8.323, 10.082, 7.136], [5.166, 2.944, 16.807], [4.899, 4.125, 13.725], [5.176, 6.732, 6.172], [1.083, 5.178, 8.758], [6.45, 5.825, 8.29], [5.37, 0.556, 8.319], [7.416, 2.33, 22.161], [2.223, 3.435, 22.403], [7.425, 4.779, 24.446], [5.677, 8.695, 22.139], [5.71, 10.281, 20.872], [9.257, 6.161, 22.494], [7.426, 8.56, 25.825], [0.43, 7.313, 24.244], [3.926, 4.784, 24.456], [5.676, 5.895, 24.729], [3.924, 8.562, 25.831], [3.92, 0.807, 20.702], [5.676, 0.651, 24.738], [0.426, 4.784, 24.455], [9.175, 2.014, 26.218], [5.666, 3.459, 22.429], [2.174, 2.018, 26.225], [3.925, 3.314, 25.849], [5.676, 2.016, 26.215], [0.45, 7.491, 22.109], [7.42, 7.501, 22.114], [0.605, 6.297, 20.474], [2.176, 9.711, 26.262], [2.175, 4.463, 26.268], [1.965, 4.989, 18.696], [0.37, 0.893, 20.732], [9.172, 4.459, 26.267], [0.428, 10.038, 24.445], [3.918, 2.065, 24.262], [1.755, 10.089, 18.748], [2.174, 7.268, 26.209], [7.382, 3.65, 20.56], [7.424, 2.061, 24.26], [3.96, 3.615, 20.564], [9.126, 3.417, 22.398], [5.67, 6.179, 22.6], [7.377, 6.156, 20.685], [5.662, 4.847, 20.937], [9.118, 8.697, 22.295], [3.914, 7.314, 24.245], [9.159, 10.221, 20.958], [0.427, 8.561, 25.83], [5.678, 9.707, 26.257], [2.176, 0.657, 24.743], [7.426, 10.034, 24.439], [2.233, 8.701, 22.153], [0.342, 8.868, 20.519], [3.924, 10.038, 24.445], [2.153, 10.25, 20.809], [0.425, 3.314, 25.85], [3.916, 2.296, 22.15], [9.177, 7.264, 26.197], [0.424, 2.357, 22.165], [9.176, 5.894, 24.729], [2.175, 5.901, 24.734], [3.922, 7.495, 22.092], [5.675, 0.937, 22.59], [5.679, 4.46, 26.268], [7.472, 8.877, 20.277], [2.163, 0.927, 22.571], [5.674, 7.267, 26.196], [0.427, 2.066, 24.263], [7.425, 3.312, 25.846], [2.143, 6.164, 22.551], [9.143, 0.916, 22.62], [9.174, 9.704, 26.255], [9.342, 10.074, 14.576], [9.069, 4.805, 20.819], [9.177, 0.651, 24.738], [0.427, 3.765, 20.715], [7.424, 7.307, 24.241], [2.264, 4.796, 20.839], [8.338, 7.28, 17.865], [5.859, 7.643, 18.467], [4.759, 9.996, 15.3], [0.721, 5.155, 16.525], [9.436, 5.113, 18.836], [3.614, 8.535, 17.47], [6.451, 6.261, 13.154], [9.691, 2.492, 14.944], [3.419, 9.078, 15.713], [7.596, 3.914, 17.185], [9.242, 9.716, 18.712], [2.968, 5.0, 12.172], [2.214, 2.803, 17.08], [0.555, 7.508, 17.928], [2.226, 4.328, 16.414], [8.54, 7.589, 13.374], [7.483, 8.624, 18.317], [3.958, 6.125, 20.682], [3.651, 5.205, 16.727], [7.319, 1.574, 15.892], [10.055, 1.219, 11.931], [3.339, 7.701, 14.753], [2.019, 9.989, 15.517], [0.4, 9.042, 18.706], [8.071, 2.334, 14.634], [9.91, 8.576, 14.016], [0.456, 5.878, 18.624], [7.712, 1.374, 13.16], [5.991, 5.538, 15.701], [5.988, 4.362, 17.142], [7.365, 9.522, 16.921], [5.594, 10.058, 18.774], [4.007, 7.475, 11.957]]}, "run_times": ["melt and quench of 2 cells with the learned potential PET-MAD, 64 runs (177 atoms): 2,318 to 9,558 s each on 4 vCPUs (AMD EPYC, Intel Xeon).", "r²SCAN relaxation, 124 runs (177 atoms): 171 to 2,116 s each on 16 vCPUs (AMD EPYC, Intel Xeon).", "HSE06 single point, 3 runs (177 atoms): 938 to 993 s each on 16 vCPUs (AMD EPYC)."]}